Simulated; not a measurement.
{"formula": "Ag2Mg2SeO6", "space_group": "C2/m", "property": "elastic stiffness", "method": {"name": "r²SCAN, from the stresses under strains of about 1% with the atoms relaxed, at 0 K", "program": "dft", "known_error": "In our tests of r²SCAN on semiconductors and insulators without moments, the bulk modulus was typically 6% from the measured one (167 crystals), and the shear modulus 4%, mostly too high (57)."}, "notes": ["The constants are the independent ones, in Voigt's notation, with x along a and y in the plane of a and b.", "The first three moduli are a polycrystal's, as Hill's means of Reuss's and Voigt's bounds, and they give the sound speeds and the Debye temperature. The hydrostatic bulk modulus is a single crystal's, in the limit of zero pressure. The minimum conductivity is Cahill's estimate of what vibrations alone would carry in the same solid fully disordered, at high temperature, and isn't the crystal's.", "An elastically stable crystal can still have unstable vibrations.", "The remaining notes are on the crystal's structure and ground state.", "r²SCAN puts Cu's and Ag's filled d levels too high, so such a compound's gap is typically 0.8 to 1.5 eV too narrow, and can close."], "caution": "Some of these results are doubtful; see the notes after them.", "structure": {"cell": {"a": 5.136, "b": 8.961, "c": 6.12, "beta": 93.85}, "sites": [["Ag", "4g", 0, 0.1594, 0], ["Mg", "4h", 0, 0.3359, 0.5], ["Se", "2c", 0, 0, 0.5], ["O", "4i", 0.3008, 0, 0.6583], ["O", "8j", 0.1342, 0.1503, 0.3348]], "relaxed_in": "r²SCAN", "starting_structure": "a calculated one from the Alexandria database"}, "values": {"bulk_modulus_GPa": 86.5, "shear_modulus_GPa": 36.5, "young_modulus_GPa": 96.0, "poisson_ratio": 0.32, "elastically_stable": true, "elastic_constants_GPa": {"C11": 208, "C12": 57.6, "C13": 27.2, "C22": 198, "C23": 28.6, "C33": 249, "C44": 9.0, "C55": 12.9, "C66": 75.3, "C15": 3.7, "C25": 5.7, "C35": 36.8, "C46": 0.3}, "density_g_per_cm3": 5.19, "hydrostatic_bulk_modulus_GPa": 75.0, "bulk_modulus_bounds_GPa": [75.0, 97.9], "shear_modulus_bounds_GPa": [17.5, 55.5], "universal_anisotropy_index": 11, "bulk_over_shear_modulus": 2.37, "young_moduli_along_x_y_z_GPa": [190, 180, 142], "linear_compressibilities_along_x_y_z_per_TPa": [3.31, 3.78, 6.26], "longitudinal_sound_speed_km_per_s": 5.1, "transverse_sound_speed_km_per_s": 2.65, "mean_sound_speed_km_per_s": 2.97, "debye_temperature_K": 378, "minimum_lattice_thermal_conductivity_W_per_m_K": 1.1}, "ground_state": {"method": "r²SCAN", "program": "dft", "energy_above_hull_meV_per_atom": 37, "magnetic_order": "none"}, "notes_on_the_results": {"notes": ["The crystal is so anisotropic that its polycrystal's shear modulus, and what follows from that, is only a rough guide."]}, "run_times": {"this_property": ["r²SCAN relaxation in a fixed cell for the elastic constants, 9 runs (11 atoms, 144 k-points): from 6 s (1 step) to 13 s (5 steps) on 16 vCPUs (AMD EPYC), summing to 97 s."]}}